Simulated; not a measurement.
{"formula": "LaAsO4", "space_group": "I4_1/a", "property": "band gap under pressure", "method": {"name": "r²SCAN, from cells of slightly less and more volume with the shape and atoms relaxed, at 0 K", "program": "dft", "known_error": "In our tests of r²SCAN on nine mostly stiff crystals without moments, the gap's dE/d ln V was on average 1.0 eV from the measured one and its dE/dP 7 meV per GPa, though a soft crystal's error per GPa can be many times that."}, "notes": ["The remaining notes are on the crystal's structure and ground state.", "A real form can lie above another if it is made at high pressure or temperature. DFT can also misrank two forms, as r²SCAN puts rutile above anatase, and hcp Co above bcc.", "The gap in r²SCAN is typically 20 to 30% too narrow, by our tests."], "caution": "The crystal's structure or ground state is in some doubt; see the notes after the results.", "values": {"gap_slope_with_pressure_meV_per_GPa": 42.3, "gap_slope_with_log_volume_eV": -5.79, "least_direct_gap_slope_with_log_volume_eV": -5.79, "hydrostatic_bulk_modulus_GPa": 137}, "structure": {"origin_choice": 2, "cell": {"a": 5.189, "c": 11.883}, "sites": [["La", "4a", 0, 0.25, 0.125], ["As", "4b", 0, 0.25, 0.625], ["O", "16f", 0.1289, 0.0059, 0.7014]], "relaxed_in": "r²SCAN", "starting_structure": "a calculated one from the Materials Project"}, "ground_state": {"method": "r²SCAN", "program": "dft", "energy_above_hull_meV_per_atom": 8, "band_gap_eV": 4.94, "magnetic_order": "none"}, "notes_on_the_results": {"notes": ["With 2% less and more volume (steps of 0.02 in ln V), and the shape and atoms relaxed, the pressure changes by +2.88 and −2.60 GPa, which is a bulk modulus of 137 GPa. Each 1% of volume changes a by 0.28% and c by 0.43%.", "The r²SCAN gap changes by +116 meV when squeezed and by −115 meV when stretched, so dE/d ln V is −5.79 eV and dE/dP is 42.3 meV per GPa.", "The gap stays direct, so the least direct gap has nearly the same slope.", "The remaining notes are on the crystal's structure and ground state.", "The crystal lies 8 meV per atom above another structure of this formula, one from the Materials Project in space group P2_1/c."]}, "run_times": {"this_property": ["r²SCAN relaxation in a fixed cell, 5 runs (12 atoms, 245 k-points): from 8 s (3 steps) to 15 s (4 steps) on 16 vCPUs, summing to 55 s.", "r²SCAN single point with band energies, 3 runs (12 atoms, 75 k-points, bands at 24 k-points): 10 to 18 s each on 4 vCPUs (Intel Xeon), summing to 42 s.", "Together these used 17 vCPU-minutes."]}}